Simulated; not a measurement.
{"formula": "CrHBr4", "space_group": "C2/c", "property": "refractive index and optical absorption", "method": {"name": "r²SCAN+U+rVV10 by independent particles, moved to HSE06's gap, without excitons, local fields, phonons or spin–orbit coupling", "program": "dft", "known_error": "We have no test on magnets, and in our tests on 54 other crystals with direct gaps over 1.2 eV, it missed the refractive index measured below the gap by 3% on average."}, "notes": ["In a magnet one shift for all transitions is crude, and those within an ion's own shell, which colour many such crystals, are missing. Local fields would lower the index and the absorption most for light polarised perpendicular to its layers. In our tests on four layered semiconductors, that index less the one within the layers was 0.2 to 0.6 too high, so a large birefringence may be half the real one, and a small one many times too small or of the wrong sign.", "The onsets share the error of HSE06's gap. In our tests on 44 magnetic insulators of 3d metals, HSE06 missed the measured gap, mostly an edge of absorption, by 0.7 eV on average, and was usually too wide.", "Coordinates of k are in the reciprocal axes of the conventional cell.", "The remaining notes are on the crystal's structure and ground state.", "In our tests on five chlorides and bromides, the gap in r²SCAN with a U was up to 1.5 eV too narrow.", "r²SCAN+U+rVV10 can choose the wrong magnetic order, or give one to a crystal that really has none."], "caution": "The crystal's structure or ground state is in some doubt; see the notes after the results.", "structure": {"cell": {"a": 5.967, "b": 17.677, "c": 6.39, "beta": 93.62}, "sites": [["Cr", "4e", 0, 0.0508, 0.25], ["H", "4e", 0, 0.6457, 0.25], ["Br", "8f", 0.2337, 0.0498, 0.5886], ["Br", "8f", 0.2471, 0.1529, 0.1117]], "relaxed_in": "r²SCAN+U+rVV10 (U = 1 eV on Cr)", "starting_structure": "a calculated one from the Alexandria database"}, "values": {"refractive_index_at_long_wavelengths": 1.99, "electronic_permittivity": 3.96, "refractive_index_at_589_nm": 2.1, "refractive_index_at_589_nm_by_polarisation": {"along b": 2.02, "at 33° from c": 2.07, "at 37° from a": 2.21}, "birefringence_at_long_wavelengths": 0.181, "birefringence_at_589_nm": 0.189, "abbe_number": 10, "onset_of_direct_absorption_at_1_per_μm_eV": 3.04, "onset_above_band_gap_eV": 0.09, "onset_of_direct_absorption_at_10_per_μm_eV": 3.42, "direct_absorption_at_589_nm_per_μm": 0, "efficiency_of_an_ideal_solar_cell_0.5_μm_thick_by_direct_absorption_percent": 4.1}, "ground_state": {"method": "r²SCAN+U+rVV10", "program": "dft", "energy_above_hull_meV_per_atom": 59, "magnetic_order": "ferromagnetic", "kind_of_order_is_decided_in_this_method": false}, "notes_on_the_results": {"notes": ["Every transition is moved up by 0.88 eV, which makes the least direct gap 2.97 eV, as in HSE06. That is also its band gap, to within 0.02 eV.", "The transition across r²SCAN+U+rVV10's least direct gap, at a point near k = (0, 0.33, 0), is forbidden or nearly so: its Kane energy 2|p|²/m is under 0.01 eV. The first transition at that point whose mean Kane energy is 1 eV or more lies 0.59 eV higher.", "Some polarisation reaches 1 per μm at 3.02 eV, and at 3.15 eV all of them do, a spread of 0.13 eV. The first polarisation lies along b and the last at 44° from c, 90° apart.", "Up to 10 eV, the mean ε₂, smoothed by 0.1 eV, has peaks of 3.2 at 3.7 eV, 4.1 at 4.7 eV, 3.2 at 6.0 eV and 4.5 at 7.6 eV.", "Sunlight (AM1.5G) offers 2.1 mA/cm² above the band gap of 2.96 eV, of which a film 500 nm thick on a mirror, with no reflection at its front, absorbs 1.7. With only the radiative loss of a perfect absorber with that gap, a film's efficiency would be 4.1%.", "The remaining notes are on the crystal's structure and ground state.", "The magnetic order is undecided, since the lowest states are too close to rank with confidence.", "The gap depends on the order: in r²SCAN+U+rVV10 and on the same k-points, another state, with opposed spins and no net moment, has a gap that is 0.22 eV wider."]}, "run_times": {"this_property": ["HSE06 single point with band energies (12 atoms, 36 k-points, bands at 8 k-points, spin-polarised): 47 s on 16 vCPUs (AMD EPYC).", "r²SCAN+U+rVV10 single point with independent-particle optics (12 atoms, 144 k-points, 116 bands, k·p interpolation between the k-points, spin-polarised): 40 s on 16 vCPUs (Intel Xeon).", "r²SCAN+U+rVV10 single point with independent-particle optics (12 atoms, 144 k-points, 1 k-point for the optics, 33 empty bands, spin-polarised): 45 s on 16 vCPUs (Intel Xeon).", "Together these used 35 vCPU-minutes."]}}